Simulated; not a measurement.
{"formula": "Sc2Mg3Zr3", "space_group": "Amm2", "property": "plasma frequency and Fermi velocity", "method": {"name": "r²SCAN", "program": "The DFT code and BoltzTraP2 26.3.1", "known_error": "In our tests on 28 metals, its plasma frequencies missed the measured ones by 13% in the median and were mostly too high, most of all in the magnets Fe and FeSn, at 1.7 and 2.6 times the measured."}, "notes": ["BoltzTraP2 interpolated the bands from 1234 irreducible k-points. The sums over the Fermi surface are at 300 K, without spin–orbit coupling. The plasma frequency is Drude's, unscreened. All electrons are taken to have one mean free path λ, which isn't calculated. Correlations that make electrons heavier are left out.", "These are the figures of the magnetic order that is given, and can change much with that order."], "caution": "The crystal's structure or ground state is in some doubt; see the notes after the results.", "values": {"plasma_frequency_eV": 1.34, "rms_fermi_velocity_1e5_m_per_s": 1.53, "resistivity_times_mean_free_path_1e-16_ohm_m2": 45.7, "lowest_plasma_frequency_eV": 1.12, "highest_plasma_frequency_eV": 1.58, "resistivity_times_mean_free_path_along_best_axis_1e-16_ohm_m2": 35.4, "resistivity_times_mean_free_path_along_worst_axis_1e-16_ohm_m2": 62.9}, "structure": {"cell": {"a": 5.066, "b": 6.291, "c": 11.618}, "sites": [["Sc", "2a", 0, 0, 0], ["Sc", "2b", 0.5, 0, 0.3405], ["Mg", "2a", 0, 0, 0.5031], ["Mg", "4e", 0.5, 0.2426, 0.0967], ["Zr", "2b", 0.5, 0, 0.8362], ["Zr", "4d", 0, 0.2404, 0.7592]], "relaxed_in": "r²SCAN", "starting_structure": "a calculated one from the Open Quantum Materials Database"}, "ground_state": {"method": "r²SCAN", "program": "dft", "energy_above_hull_meV_per_atom": 113, "magnetic_order": "antiferromagnetic", "kind_of_order_is_decided_in_this_method": false}, "notes_on_the_results": {"notes": ["The plasma frequency is 1.58 eV along b, 1.29 along a and 1.12 along c, with a root mean square of 1.34. On their own k-mesh, these sums have 0.68 states per eV and atom at the Fermi level.", "The resistivity times λ is 35.4 × 10⁻¹⁶ Ω m² along b, 46.6 along a and 62.9 along c, with a harmonic mean of 45.7.", "The remaining notes are on the crystal's structure and ground state.", "The magnetic order is undecided, since the lowest states are too close to rank with confidence. Only some starts reach its moments, and DFT often gives such a metal moments that the real one lacks, so this one's may not be real."]}, "run_times": {"this_property": ["r²SCAN single point with band energies, 8 runs (16 atoms, 288 k-points, spin-polarised): from 74 s (bands at 66 k-points) to 7.0 min (bands at 320 k-points) on 16 vCPUs, summing to 38 min.", "BoltzTraP2, band interpolation and Boltzmann transport, 4 runs (16 atoms, 24 bands): from 5 s (468 irreducible k-points) to 13 s (1,234 irreducible k-points) on 4 vCPUs (AMD EPYC), summing to 38 s.", "Together these used 10 vCPU-hours."]}}